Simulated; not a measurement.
{"material": "I4₁md NbAs(103) on Pnma Ru₂Si(001)", "family": "joints between two conductors", "design": {"substrate": "Ru2Si", "film": "NbAs", "fit": 1}, "method": "One abrupt interface between two stoichiometric slabs in vacuum, at 0 K, with the film strained to the substrate. Indices are on the axes of each space group's standard setting. Each crystal was relaxed beforehand in r²SCAN+rVV10 in VASP. The learned potential PET-MAD ranked its faces and endings, and with D3 chose the arrangement, and but for magnetic metals and some other magnets set the film's thinning and inner displacements and each slab's far face, which DFT holds as they are. r²SCAN+rVV10 in our DFT code (PAW, 480 eV, dipole correction) relaxed up to 6 Å on each side of the interface, and the same atoms of each slab alone, for up to three pairs of endings. The values are those of the pair with the highest work of separation less the cost of its two cuts, which is the potential's less what the bare slabs gain in DFT.", "check_against_measurements": {"summary": "The works were compared with published values for 30 pairs. The 6 pairs of solid elements, whose values rest on estimated surface energies, were 0.27 J/m² off (root mean square), but the 24 of a metal on a carbide, nitride or boride, mostly measured as liquid drops and then raised by 28% (the median by which the solid metals' calculated surface energies exceed their liquids' measured surface tensions), were 1.3 J/m² too high on average, and their differences hardly beat predicting none (1.15 against 1.26 J/m²). The work functions of 41 faces, nearly all of elements, were 0.31 eV off, and 0.11 eV too low on average. Works between other compounds, and the distance, are unchecked. About a fifth of the library was added after this comparison: most of its magnets, ordered alloys and semimetals, every crystal of over 24 atoms, and those with Pr, Nd or a noble gas.", "properties": {"work of separation": {"bar": "missed, with an error in a change of 1.18 J/m², against a bar of 0.45 and 1.44 for predicting no change", "least_change_taken_as_resolved": "1.45 J/m²"}, "contact potential": {"bar": "missed, with an error in a change of 0.41 eV, against a bar of 0.30 and 0.82 for predicting no change", "least_change_taken_as_resolved": "0.45 eV"}}}, "warnings": ["Nothing tests how far the two crystals would react in time, or whether this interface could be grown. Other faces, endings or oxygen contents can give very different values."], "substrate": {"formula": "Ru2Si", "space_group": "Pnma", "lattice_lengths_A": [5.26, 4.004, 7.383], "face": "(001)", "cells_in_the_ending": 1, "outer_planes_before_relaxing": "RuSi, Ru at 1.1 Å, Ru at 1.6 Å, RuSi at 2.6 Å", "on_the_relaxed_bare_face": "each element's outermost atom lies at a depth of 0.0 Å for Ru and 0.1 Å for Si", "bare_work_function_eV": 4.69}, "film": {"formula": "NbAs", "space_group": "I4_1md", "lattice_lengths_A": [3.454, 3.454, 11.718], "face": "(103)", "cells_in_the_ending": 1, "outer_planes_before_relaxing": "As, NbAs at 0.7 Å, Nb at 1.3 Å, As at 2.6 Å", "on_the_relaxed_bare_face": "each element's outermost atom lies at a depth of 0.0 Å for As and 0.8 Å for Nb", "note": "The lattice lengths are the unstrained crystal's, and the bare levels the strained film's.", "bare_work_function_eV": 4.92}, "fit": "3 cells of NbAs(103) on 4 of Ru₂Si(001), with [33-1] along [1-20], in 84.2 Å² and 156 atoms; the film is strained by +2.4% and +1.6% in the plane and −1.1% along its normal", "values": {"work_of_separation_J_per_m2": 2.87, "shortest_distance_across_A": 2.4, "contact_potential_eV": 0.23}, "standard_errors": {}, "definitions": {"work_of_separation_J_per_m2": "The energy to part the interface into two relaxed slabs, with the film still strained.", "shortest_distance_across_A": "The shortest distance between an atom of the substrate and one of the film.", "contact_potential_eV": "The film's work function less the substrate's, on the bare faces that join."}, "search": ["the learned potential PET-MAD, with D3's dispersion, relaxed 32 placings, and has a work of separation of 3.14 J/m² for this one", "Ru₂Si ends, before relaxing and in one cell of its face, in RuSi, Ru at 1.1 Å, Ru at 1.6 Å, RuSi at 2.6 Å", "NbAs ends, before relaxing and in one cell of its face, in As, NbAs at 0.7 Å, Nb at 1.3 Å, As at 2.6 Å"], "other_endings": [], "bonding": "shortest distance across 2.40 Å (As–Ru, the film's atom first); contacts within 1.17 times their covalent radii and 0.7 Å of both atoms' shortest: As–Ru 15.4 per nm² at 2.40–2.97 Å, Nb–Ru 5.9 per nm² at 2.49–3.18 Å, Nb–Si 5.9 per nm² at 2.53–3.07 Å, As–Si 1.2 per nm² at 2.59 Å", "structure": {"cell_A": [[8.007, 5.26, 0.0], [-8.007, 5.26, 0.0], [0.0, 0.0, 40.32]], "symbols": "Ru Si Ru Ru Si Ru Ru Si Ru Ru Si Ru Ru Si Ru Ru Si Ru Ru Si Ru Ru Si Ru Ru Si Ru Ru Si Ru Ru Si Ru Ru Si Ru Ru Si Ru Ru Si Ru Ru Si Ru Ru Si Ru Ru Si Ru Ru Si Ru Ru Si Ru Ru Si Ru Ru Si Ru Ru Si Ru Ru Si Ru Ru Si Ru Ru Si Ru Ru Si Ru Ru Si Ru Ru Si Ru Ru Si Ru Ru Si Ru Ru Si Ru Ru Si Ru Nb Nb As As Nb Nb As As Nb Nb As As Nb Nb As As Nb Nb As As Nb Nb As As Nb Nb As As Nb Nb As As Nb Nb As As Nb Nb As As Nb Nb As As Nb Nb As As Nb Nb As As Nb Nb As As Nb Nb As As", "substrate_atoms": 96, "positions_from_the_learned_potential_A": [[-1.0, 9.27, 7.24], [-1.0, 6.8, 7.35], [5.01, 5.18, 8.02], [-3.01, 7.74, 8.51], [-1.0, 8.88, 9.52], [-1.0, 6.13, 9.69], [5.0, 4.38, 10.57], [-3.0, 6.84, 10.87], [-1.0, 7.97, 11.74], [-1.0, 5.33, 12.27], [5.0, 4.21, 13.12], [-3.0, 7.01, 13.35], [-1.0, 8.77, 14.32], [-1.0, 6.31, 14.56], [5.0, 5.19, 15.41], [-3.03, 7.82, 15.94], [-0.99, 8.93, 16.78], [-1.02, 6.12, 17.02], [5.07, 4.41, 17.97], [-3.01, 6.82, 18.15], [-1.05, 7.95, 19.09], [-1.24, 5.34, 19.67], [5.11, 4.04, 20.39], [-3.15, 6.84, 20.65], [3.0, 4.01, 7.24], [-5.01, 6.8, 7.35], [1.0, 5.18, 8.02], [1.0, 2.48, 8.51], [3.0, 3.62, 9.52], [-5.0, 6.13, 9.69], [1.0, 4.38, 10.57], [1.0, 1.58, 10.87], [3.0, 2.71, 11.74], [-5.0, 5.33, 12.27], [1.0, 4.21, 13.12], [1.0, 1.75, 13.35], [3.0, 3.51, 14.32], [-5.0, 6.31, 14.56], [1.0, 5.19, 15.41], [1.01, 2.57, 16.02], [2.98, 3.73, 16.82], [-5.05, 6.12, 17.05], [1.01, 4.58, 18.11], [0.99, 1.53, 18.36], [3.06, 2.73, 19.06], [-5.26, 5.36, 19.78], [1.31, 4.11, 20.33], [1.12, 1.89, 20.82], [-5.01, 4.01, 7.24], [3.0, 6.8, 7.35], [-7.0, 5.18, 8.02], [1.0, 7.74, 8.51], [-5.0, 3.62, 9.52], [3.0, 6.13, 9.69], [1.0, 9.64, 10.57], [1.0, 6.84, 10.87], [3.0, 7.97, 11.74], [3.0, 5.33, 12.27], [1.0, 9.47, 13.12], [1.0, 7.01, 13.35], [-5.0, 3.51, 14.32], [3.0, 6.31, 14.56], [-7.01, 5.19, 15.41], [1.0, 7.8, 15.9], [-5.03, 3.69, 16.77], [3.03, 6.15, 17.04], [0.96, 9.63, 17.97], [0.97, 6.97, 18.13], [2.98, 7.99, 19.05], [3.3, 5.42, 19.62], [1.0, 8.92, 20.26], [1.06, 6.51, 20.52], [-1.0, 4.01, 7.24], [-1.0, 1.54, 7.35], [-3.0, 5.18, 8.02], [-3.01, 2.48, 8.51], [-1.0, 3.62, 9.52], [-1.0, 0.87, 9.69], [-3.0, 4.38, 10.57], [5.0, 6.84, 10.87], [-1.0, 2.71, 11.74], [7.01, 5.33, 12.27], [-3.0, 4.21, 13.12], [5.0, 7.01, 13.35], [-1.0, 3.51, 14.32], [-1.0, 1.05, 14.56], [-3.0, 5.19, 15.41], [-2.98, 2.55, 15.94], [-0.96, 3.69, 16.85], [-0.97, 0.89, 17.04], [-3.04, 4.37, 17.94], [5.06, 6.85, 18.21], [-0.98, 2.73, 19.14], [7.1, 5.33, 19.79], [-3.3, 4.17, 20.25], [5.0, 7.13, 20.68], [-0.36, 2.61, 32.8], [-3.97, 6.12, 32.58], [-6.44, 6.12, 33.08], [5.85, 6.12, 32.27], [1.8, 2.61, 30.95], [-1.57, 2.61, 30.27], [-4.29, 6.12, 30.13], [0.32, 0.86, 29.6], [-3.85, 7.88, 28.27], [0.72, 2.62, 27.67], [-1.94, 2.62, 27.63], [-5.39, 6.12, 27.03], [6.53, 6.13, 25.76], [3.04, 2.6, 25.09], [0.4, 2.68, 25.1], [-3.04, 2.62, 24.52], [0.87, 0.91, 23.33], [5.51, 5.97, 22.78], [2.84, 2.56, 22.47], [-0.86, 2.54, 21.96], [-0.36, 6.12, 32.8], [4.04, 4.37, 32.58], [1.57, 4.37, 33.08], [-2.16, 4.37, 32.27], [1.8, 6.12, 30.95], [-1.57, 6.12, 30.27], [3.71, 4.37, 30.13], [0.32, 4.37, 29.6], [4.16, 6.12, 28.27], [0.72, 6.12, 27.67], [-1.94, 6.12, 27.63], [2.62, 4.37, 27.03], [-1.49, 4.38, 25.73], [3.05, 6.14, 25.03], [0.42, 6.12, 25.05], [-3.06, 6.12, 24.56], [0.95, 4.37, 23.06], [-2.52, 4.4, 22.63], [2.85, 6.23, 22.29], [-0.82, 6.19, 22.0], [-0.36, 9.63, 32.8], [-3.97, 2.61, 32.58], [1.57, 7.87, 33.08], [-2.16, 7.87, 32.27], [-6.2, 4.37, 30.95], [6.43, 4.37, 30.27], [3.71, 7.87, 30.13], [0.32, 7.87, 29.6], [-3.85, 4.37, 28.27], [0.72, 9.63, 27.67], [6.07, 4.37, 27.63], [2.62, 7.88, 27.03], [-1.47, 7.87, 25.77], [-4.95, 4.37, 25.04], [0.4, 9.6, 25.12], [4.9, 4.36, 24.68], [0.94, 7.9, 23.12], [-2.53, 7.96, 22.78], [-5.27, 4.48, 22.36], [-0.63, 9.66, 22.07]], "relaxed_positions_A": [[-1.0, 9.27, 7.24], [-1.0, 6.8, 7.35], [5.01, 5.18, 8.02], [-3.01, 7.74, 8.51], [-1.0, 8.88, 9.52], [-1.0, 6.13, 9.69], [5.0, 4.38, 10.57], [-3.0, 6.84, 10.87], [-1.0, 7.97, 11.74], [-1.0, 5.33, 12.27], [5.0, 4.21, 13.12], [-3.0, 7.01, 13.35], [-1.0, 8.77, 14.32], [-1.0, 6.31, 14.56], [5.0, 5.19, 15.41], [-3.02, 7.82, 15.94], [-0.99, 8.94, 16.79], [-1.01, 6.1, 17.05], [5.08, 4.39, 17.99], [-3.01, 6.83, 18.15], [-1.04, 7.95, 19.1], [-1.21, 5.31, 19.68], [5.09, 4.03, 20.41], [-3.1, 6.82, 20.67], [3.0, 4.01, 7.24], [-5.01, 6.8, 7.35], [1.0, 5.18, 8.02], [1.0, 2.48, 8.51], [3.0, 3.62, 9.52], [-5.0, 6.13, 9.69], [1.0, 4.38, 10.57], [1.0, 1.58, 10.87], [3.0, 2.71, 11.74], [-5.0, 5.33, 12.27], [1.0, 4.21, 13.12], [1.0, 1.75, 13.35], [3.0, 3.51, 14.32], [-5.0, 6.31, 14.56], [1.0, 5.19, 15.41], [1.01, 2.57, 15.99], [2.99, 3.69, 16.84], [-5.04, 6.14, 17.1], [1.01, 4.48, 18.04], [1.01, 1.6, 18.34], [3.07, 2.76, 19.13], [-5.36, 5.39, 19.83], [1.18, 4.14, 20.33], [1.09, 1.93, 20.88], [-5.01, 4.01, 7.24], [3.0, 6.8, 7.35], [-7.0, 5.18, 8.02], [1.0, 7.74, 8.51], [-5.0, 3.62, 9.52], [3.0, 6.13, 9.69], [1.0, 9.64, 10.57], [1.0, 6.84, 10.87], [3.0, 7.97, 11.74], [3.0, 5.33, 12.27], [1.0, 9.47, 13.12], [1.0, 7.01, 13.35], [-5.0, 3.51, 14.32], [3.0, 6.31, 14.56], [-7.01, 5.19, 15.41], [1.01, 7.8, 15.92], [-5.02, 3.69, 16.79], [3.02, 6.13, 17.09], [0.96, 9.64, 17.96], [0.96, 6.92, 18.18], [2.95, 8.01, 19.07], [3.26, 5.41, 19.63], [0.97, 8.89, 20.28], [1.06, 6.52, 20.62], [-1.0, 4.01, 7.24], [-1.0, 1.54, 7.35], [-3.0, 5.18, 8.02], [-3.01, 2.48, 8.51], [-1.0, 3.62, 9.52], [-1.0, 0.87, 9.69], [-3.0, 4.38, 10.57], [5.0, 6.84, 10.87], [-1.0, 2.71, 11.74], [7.01, 5.33, 12.27], [-3.0, 4.21, 13.12], [5.0, 7.01, 13.35], [-1.0, 3.51, 14.32], [-1.0, 1.05, 14.56], [-3.0, 5.19, 15.41], [-3.0, 2.55, 15.94], [-0.98, 3.66, 16.87], [-0.98, 0.92, 17.09], [-3.02, 4.36, 17.96], [5.03, 6.86, 18.22], [-0.97, 2.72, 19.2], [7.14, 5.29, 19.82], [-3.38, 4.21, 20.28], [4.99, 7.17, 20.66], [-0.33, 2.62, 32.88], [-3.95, 6.13, 32.65], [-6.42, 6.13, 33.15], [5.87, 6.13, 32.34], [1.83, 2.62, 31.02], [-1.55, 2.62, 30.34], [-4.27, 6.13, 30.21], [0.35, 0.87, 29.67], [-3.82, 7.89, 28.34], [0.75, 2.63, 27.74], [-1.91, 2.63, 27.7], [-5.36, 6.13, 27.1], [6.54, 6.14, 25.82], [3.05, 2.6, 25.15], [0.41, 2.69, 25.15], [-3.04, 2.61, 24.55], [0.88, 0.93, 23.37], [5.46, 5.95, 22.78], [2.83, 2.59, 22.53], [-0.92, 2.54, 22.03], [-0.33, 6.13, 32.88], [4.06, 4.37, 32.65], [1.59, 4.38, 33.15], [-2.14, 4.38, 32.34], [1.83, 6.13, 31.02], [-1.55, 6.13, 30.34], [3.74, 4.38, 30.21], [0.35, 4.38, 29.67], [4.19, 6.13, 28.34], [0.75, 6.13, 27.74], [-1.91, 6.13, 27.7], [2.64, 4.38, 27.1], [-1.49, 4.38, 25.78], [3.05, 6.15, 25.11], [0.43, 6.13, 25.09], [-3.04, 6.13, 24.6], [0.94, 4.36, 23.1], [-2.55, 4.41, 22.67], [2.83, 6.24, 22.38], [-0.87, 6.18, 22.04], [-0.33, 9.64, 32.88], [-3.95, 2.62, 32.65], [1.59, 7.88, 33.15], [-2.14, 7.88, 32.34], [-6.18, 4.38, 31.02], [6.46, 4.38, 30.34], [3.74, 7.88, 30.21], [0.35, 7.88, 29.67], [-3.82, 4.38, 28.34], [0.75, 9.64, 27.74], [6.09, 4.38, 27.7], [2.64, 7.88, 27.1], [-1.46, 7.87, 25.83], [-4.94, 4.38, 25.12], [0.42, 9.62, 25.17], [4.93, 4.37, 24.74], [0.94, 7.91, 23.18], [-2.57, 7.98, 22.83], [-5.29, 4.52, 22.41], [-0.65, 9.68, 22.14]], "largest_force_eV_per_A": 0.053}, "run_times": ["structure search with the learned potential PET-MAD and D3 (156 atoms): 268 s on 16 vCPUs (AMD EPYC).", "r²SCAN+rVV10 relaxation of a slab in our DFT code, 3 runs (60 to 156 atoms): 42 to 394 s each on 16 vCPUs (AMD EPYC, Intel Xeon).", "r²SCAN+rVV10 single point of a slab in our DFT code, 3 runs (60 to 156 atoms): 60 to 559 s each on 16 vCPUs (Intel Xeon)."]}